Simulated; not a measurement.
{"formula": "C12H6O4·2H2O", "space_group": "P-1", "property": "spin–orbit splittings at the band edges", "method": {"name": "r²SCAN with spin–orbit coupling", "program": "dft", "known_error": "In our tests on 11 semiconductors with no atom heavier than tellurium, r²SCAN's split-off energies were typically 5% under the measured ones (in Carrier and Wei, arXiv:cond-mat/0403409), while its gaps are usually too narrow, and its spin splittings have had only one test against measurement (Sakano et al., arXiv:1205.3005)."}, "notes": ["The bands, and so the gap, were made self-consistent with spin–orbit coupling, with no atom moved.", "The crystal has an inversion, which with time reversal keeps every level twofold, so no band's spins are split.", "Coordinates of k are in the reciprocal axes of the conventional cell.", "The remaining notes are on the crystal's structure and ground state.", "In a crystal of molecules, the gap in r²SCAN+rVV10 was typically 35 to 45% narrower than by G₀W₀ in our tests."], "structure": {"cell": {"a": 3.609, "b": 6.086, "c": 12.569, "alpha": 100.31, "beta": 87.88, "gamma": 96.18}, "sites": [["C", "2i", 0.0366, 0.4553, 0.1042], ["C", "2i", 0.1161, 0.7119, 0.9758], ["C", "2i", 0.153, 0.6696, 0.0809], ["C", "2i", 0.2993, 0.8409, 0.1642], ["C", "2i", 0.4363, 0.842, 0.677], ["C", "2i", 0.4171, 0.9873, 0.237], ["H", "2i", -0.022, 0.2804, 0.5143], ["H", "2i", 0.0698, 0.4239, 0.185], ["H", "2i", 0.1958, 0.1701, 0.5916], ["H", "2i", 0.2098, 0.8761, 0.9571], ["H", "2i", 0.3481, 0.5152, 0.6331], ["O", "2i", 0.117, 0.3135, 0.5812], ["O", "2i", 0.2674, 0.8879, 0.6014], ["O", "2i", 0.496, 0.6397, 0.6874]], "relaxed_in": "r²SCAN+rVV10", "starting_structure": "a measured one from the Crystallography Open Database"}, "values": {"r²SCAN_gap_without_the_coupling_eV": 2.8, "r²SCAN_gap_with_the_coupling_eV": 2.8, "valence_top_at": "near k = (0.14, −0.43, 0.5)", "conduction_bottom_at": "zone-boundary point k = (0.5, −0.5, 0.5)", "valence_spin_splitting_meV": 0, "valence_spin_splitting_coefficient_α_eV_Å": 0, "conduction_spin_splitting_meV": 0, "conduction_spin_splitting_coefficient_α_eV_Å": 0}, "ground_state": {"method": "r²SCAN+rVV10", "program": "dft", "energy_above_hull_meV_per_atom": 294, "magnetic_order": "none"}, "notes_on_the_results": {"notes": ["Without the coupling, neither edge is a threefold level that lies clear of the other bands, so no split-off energy is given.", "The remaining notes are on the crystal's structure and ground state.", "Its volume ends 11% smaller than in the measured structure from which it began. The calculation leaves out thermal and zero-point expansion."]}, "run_times": {"this_property": ["r²SCAN single point (28 atoms, 36 k-points): 6 s on 4 vCPUs (AMD EPYC).", "r²SCAN single point (28 atoms, 168 k-points): 9 s on 16 vCPUs (AMD EPYC).", "r²SCAN single point with band energies, 3 runs (28 atoms, 36 k-points): from 6 s (bands at 74 k-points) to 7 s (bands at 15 k-points) on 16 vCPUs (AMD EPYC), summing to 20 s.", "r²SCAN+SOC single point with band energies (28 atoms, 36 k-points, with a search for the band edges over many further k-points): 9 s on 16 vCPUs (AMD EPYC).", "Together these used 11 vCPU-minutes."]}}